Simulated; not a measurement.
{"formula": "Ba2La(CO3)3F", "space_group": "P2_1/m", "property": "surface energy and band edges", "of": {"face": "(0 1 3)", "termination": "F, with 4 O at 0.85 Å beneath it as cut"}, "method": {"name": "r²SCAN on a slab, with HSE06 for the band edges that are marked so", "program": "dft", "known_error": "In our tests on ten faces, ionisation energies were on average 0.4 eV off in HSE06 and 0.8 in r²SCAN, and up to 1.1 and 1.7 too low (MgO), and seven faces' affinities 0.3 and 0.4 eV off on average, and up to 0.9 and 1.2; the surface energy is untested."}, "notes": ["The band edges are the crystal's own, and leave out the face's states in the gap.", "The cut isn't flat, but goes round some atoms.", "The slab is bare and stoichiometric. A learned potential (PET-OMat) chose its cut and starting positions, from which r²SCAN relaxed it, with its middle held. A reconstruction may have been missed.", "The remaining notes are on the crystal's structure and ground state.", "The gap in r²SCAN is typically 20 to 30% too narrow, by our tests."], "values": {"surface_energy_J_per_m2": 0.44, "ionisation_energy_eV": 6.28, "electron_affinity_eV": 1.47, "ionisation_energy_hse06_eV": 7.17, "electron_affinity_hse06_eV": 0.57, "gap_at_face_eV": 4.61, "filled_surface_states_above_valence_top_eV": 0.2, "tensile_surface_stress_averaged_over_directions_N_per_m": 0.6, "outer_atoms_move_out_from_slab_middle_A": {"F": -0.34}}, "structure": {"cell": {"a": 6.656, "b": 5.118, "c": 13.144, "beta": 102.64}, "sites": [["Ba", "2e", 0.2152, 0.25, 0.4251], ["Ba", "2e", 0.2742, 0.25, 0.0835], ["La", "2e", 0.2262, 0.25, 0.7384], ["C", "2e", 0.6681, 0.25, 0.372], ["C", "2e", 0.7459, 0.25, 0.0718], ["C", "2e", 0.7856, 0.25, 0.7734], ["O", "2e", 0.611, 0.25, 0.799], ["O", "2e", 0.8083, 0.25, 0.3171], ["O", "2e", 0.8664, 0.25, 0.0086], ["O", "4f", 0.1221, 0.5338, 0.2375], ["O", "4f", 0.3215, 0.5322, 0.8989], ["O", "4f", 0.4016, 0.5309, 0.6039], ["F", "2e", 0.9814, 0.25, 0.5711]], "relaxed_in": "r²SCAN", "starting_structure": "a calculated one from the Materials Project", "slab": {"atoms": 192, "thickness_A": 19.7, "surface_cell": {"a": 6.66, "b": 20.21, "gamma": 98.2}}}, "ground_state": {"method": "r²SCAN", "program": "dft", "energy_above_hull_meV_per_atom": 0, "magnetic_order": "none"}, "notes_on_the_results": {"notes": ["The cut breaks 9.0 Ba–O (2.80 to 3.00 Å), 4.5 La–O (2.52 to 2.73 Å) and 3.0 Ba–F (2.72 to 2.88 Å) bonds per nm², for the two new faces together.", "Another cut of this face gives 0.53 J/m²."]}, "run_times": {"this_property": ["The learned potential PET-OMat, first guess at the structure, which DFT may not use (32 atoms): 10 s on 4 vCPUs (Intel Xeon).", "The learned potential PET-OMat, screening and relaxations of candidate slabs, 4 runs: from 2.0 min (at most 128 atoms, 1 face) to 18 min (at most 128 atoms, 13 faces) on 16 vCPUs, summing to 35 min.", "r²SCAN relaxation in a fixed cell, 10 runs (cell with vacuum): from 13 s (32 atoms, 12 k-points, 5 steps) to 3.1 min (192 atoms, 3 k-points, 6 steps) on 16 vCPUs, summing to 12 min.", "r²SCAN single point, 11 runs (cell with vacuum): from 24 s (64 atoms, 16 k-points) to 2.1 min (192 atoms, 4 k-points) on 16 vCPUs, summing to 9.6 min.", "r²SCAN single point, 7 runs: from 14 s (32 atoms, 32 k-points) to 59 s (32 atoms, 16 k-points, cell with vacuum) on 4 vCPUs (Intel Xeon), summing to 3.7 min.", "r²SCAN single point with band energies, 5 runs (cell with vacuum): from 55 s (64 atoms, 16 k-points, bands at 22 k-points) to 4.0 min (192 atoms, 4 k-points, bands at 11 k-points) on 16 vCPUs (Intel Xeon), summing to 11 min.", "r²SCAN single point with band energies, 2 runs (32 atoms, bands at 1 k-point): 19 s (12 k-points) and 22 s (18 k-points) on 4 vCPUs (Intel Xeon).", "HSE06 single point with band energies (32 atoms, 12 k-points, bands at 3 k-points): 25 s on 16 vCPUs (AMD EPYC).", "HSE06 single point, 5 runs (cell with vacuum): from 29 s (32 atoms, 6 k-points) to 2.6 min (128 atoms, 2 k-points) on 16 vCPUs (Intel Xeon), summing to 7.2 min.", "Together these used 21 vCPU-hours.", "These runs were for 5 cuts of its faces together."]}}